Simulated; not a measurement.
{"formula": "CsNa3I4", "space_group": "Cmmm", "property": "band gap", "method": {"name": "HSE06, without phonons or spin–orbit coupling, but for the values that name the coupling", "program": "dft"}, "notes": ["The change that spin–orbit coupling makes to the gap is from HSE06 made self-consistent with it."], "structure": {"cell": {"a": 9.747, "b": 13.562, "c": 4.702}, "sites": [["Cs", "2a", 0, 0, 0], ["Na", "2b", 0.5, 0, 0], ["Na", "4f", 0.25, 0.25, 0.5], ["I", "4h", 0.2842, 0, 0.5], ["I", "4i", 0, 0.2667, 0]], "relaxed_in": "r²SCAN+rVV10", "starting_structure": "a calculated one from the Alexandria database"}, "values": {"band_gap_eV": 4.33, "gap_type": "direct", "valence_top_at": "Γ", "conduction_bottom_at": "Γ", "least_direct_gap_eV": 4.33, "band_gap_with_spin_orbit_eV": 4.0, "least_direct_gap_with_spin_orbit_eV": 4.0}, "ground_state": {"method": "r²SCAN+rVV10", "program": "dft", "energy_above_hull_meV_per_atom": 67, "band_gap_eV": 3.94, "band_gap_with_spin_orbit_eV": 3.65, "magnetic_order": "none"}, "notes_on_the_results": {"on_the_method": {"known_error": "In our tests on ten ionic halides to which it gave 4 to 6 eV, HSE06 was 1.1 to 2.6 eV narrower than the measured band gap."}}, "run_times": {"this_property": ["HSE06 single point with band energies (8 atoms, 16 k-points, bands at 1 k-point): 15 s on 16 vCPUs (Intel Xeon).", "HSE06 single point (8 atoms, 12 k-points): 11 s on 16 vCPUs (Intel Xeon).", "HSE06+SOC single point (8 atoms, 12 k-points): 53 s on 16 vCPUs (Intel Xeon).", "Together these used 21 vCPU-minutes."]}}